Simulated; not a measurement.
{"formula": "Na2TcF7", "space_group": "C2/c", "property": "orbital make-up of the electronic states", "method": {"name": "r²SCAN, with Löwdin's projections of the states", "program": "our DFT code", "known_error": "In our tests on 61 crystals, our DFT code and VASP agreed within 0.05 eV on a centre and 1 point on a share nine times in ten, but another choice of orbitals often changes a share by 10 to 60% of itself, and typically moves a centre by 0.1 eV, or by 0.3 for an early metal's d and 0.7 for a metal's p."}, "notes": ["Our DFT code projects the states on free atoms' orbitals, made orthogonal by Löwdin's method, and our own script averages over energy, so counts and shares are approximate.", "A shell's centre is the mean energy of the middle 80% of its filled states, over all its element's atoms, and its marks are the means around their 10% and 90% points. Its count includes its share of the bonds, so a formally empty shell has one too.", "What a shell has below the lowest energy that is counted, as in the 2s bands of N, O and F, is left out, so its count can be short.", "Energies are from the valence-band top, and states are counted down to −12 eV. A shell may have gaps between its marks, so its centre is a mean and needn't be a level. Weight in a distant band can pull a mark far out, and the centre too.", "The shares of the highest filled and the lowest empty state are means over any states that are degenerate with them. Those within 0.3 eV can differ, since a flatter band nearby can outweigh that state.", "The rest of the states lies in shells that aren't named, such as most elements' outer s, or in no orbital, as between the atoms. Most metals' empty p shells aren't projected on, so their neighbours' counts and shares take in part of that weight.", "The remaining notes are on the crystal's structure and ground state.", "r²SCAN can choose the wrong magnetic order, or give one to a crystal that really has none."], "caution": "The crystal's structure or ground state is in some doubt; see the notes after the results.", "structure": {"cell": {"a": 12.428, "b": 6.13, "c": 8.604, "beta": 128.28}, "sites": [["Na", "8f", 0.1924, 0.0785, 0.2877], ["Tc", "4e", 0, 0.6259, 0.25], ["F", "4e", 0, 0.942, 0.25], ["F", "8f", 0.0869, 0.3288, 0.0258], ["F", "8f", 0.1193, 0.373, 0.3753], ["F", "8f", 0.1623, 0.2996, 0.7772]], "relaxed_in": "r²SCAN", "starting_structure": "a calculated one from the Alexandria database"}, "values": {"filled_shells": {"Tc 4d": {"electrons_per_atom": 4.2, "centre_eV": -4.48, "lower_mark_eV": -6.4, "upper_mark_eV": -0.1}, "F 2p": {"electrons_per_atom": 5.6, "centre_eV": -3.69, "lower_mark_eV": -6.0, "upper_mark_eV": -2.2}}, "shares_within_0.3_eV_of_the_valence_band_top_percent": {"Tc 4d": 59, "F 2p": 39, "the rest": 2}, "shares_within_0.3_eV_of_the_conduction_band_bottom_percent": {"Tc 4d": 71, "F 2p": 26, "the rest": 3}, "shares_of_the_highest_filled_state_percent": {"Tc 4d": 57, "F 2p": 42, "the rest": 2}, "shares_of_the_lowest_empty_state_percent": {"Tc 4d": 75, "F 2p": 23, "the rest": 2}}, "ground_state": {"method": "r²SCAN", "program": "our DFT code", "energy_above_hull_meV_per_atom": 0, "magnetic_order": "antiferromagnetic"}, "notes_on_the_results": {"notes": ["The remaining notes are on the crystal's structure and ground state.", "Without a U, the gap in r²SCAN of a compound with moments on an open d shell can be several times too narrow."]}, "run_times": {"this_property": ["Our DFT code, r²SCAN single point with density of states (20 atoms, 5×5×5 k-mesh, 11×11×11 k-mesh for the density of states, spin-polarised): 5.3 min on 16 vCPUs (Intel Xeon)."]}}